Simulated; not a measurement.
{"formula": "BaGdCo2O5", "space_group": "P4/mmm", "property": "magnetic ordering temperature, exchange couplings and magnons", "method": {"name": "r²SCAN linear response, with a classical Monte Carlo", "program": "The DFT code and UppASD 6.0.2", "known_error": "For each of ten metals of 3d elements in our tests, it gave too high an ordering temperature, by a factor of up to two, and for SrFeO₃ by four."}, "notes": ["These values belong to the calculated collinear order, which may well not be the real one, and another order would have others.", "The spins are turned slightly, with all the electrons free to relax, and the energy is mapped on E = −Σ J e·e over pairs of unit vectors, so a positive J favours parallel spins.", "The response is on a k-mesh of 945 points, with 102 empty bands and a smearing of 0.1 eV.", "The response leaves out the U with which the crystal was relaxed.", "The model leaves out anisotropy, which can hold a collinear order against a small gain.", "The Curie–Weiss temperature is much rougher than an ordering temperature, and can have the wrong sign where couplings compete.", "A coupling's neighbours are the number of such pairs that an atom of its first site has, on average.", "The remaining notes are on the crystal's structure and ground state.", "r²SCAN+U can choose the wrong magnetic order, or give one to a crystal that really has none."], "caution": "Some of these results are doubtful; see the notes after them.", "values": {"curie_temperature_K": null, "mean_field_temperature_K": null, "curie_weiss_temperature_K": -25, "model_keeps_the_order": false, "magnon_bandwidth_meV": null, "mean_spins_with_what_they_induce_μB": {"Gd": 6.98, "Co": 2.61}, "chief_couplings": [{"pair": "Gd–Co", "distance_Å": 3.3, "neighbours": 4, "spins": "half opposed", "J_meV": -2.4}, {"pair": "Gd–Co", "distance_Å": 3.3, "neighbours": 4, "spins": "half opposed", "J_meV": -1.0}, {"pair": "Co–Co", "distance_Å": 3.64, "neighbours": 1, "spins": "opposed", "J_meV": -5.5}, {"pair": "Co–Co", "distance_Å": 3.9, "neighbours": 2, "spins": "parallel", "J_meV": 8.4}, {"pair": "Co–Co", "distance_Å": 3.9, "neighbours": 2, "spins": "parallel", "J_meV": 6.0}, {"pair": "Co–Co", "distance_Å": 3.94, "neighbours": 1, "spins": "opposed", "J_meV": -19.7}, {"pair": "Co–Co", "distance_Å": 5.33, "neighbours": 4, "spins": "opposed", "J_meV": -0.7}, {"pair": "Co–Co", "distance_Å": 5.51, "neighbours": 2, "spins": "parallel", "J_meV": 7.0}, {"pair": "Co–Co", "distance_Å": 5.51, "neighbours": 2, "spins": "parallel", "J_meV": -3.9}, {"pair": "Gd–Gd", "distance_Å": 3.9, "neighbours": 4, "spins": "parallel", "J_meV": -0.16}]}, "structure": {"cell": {"a": 3.896, "c": 7.576}, "sites": [["Ba", "1a", 0, 0, 0], ["Gd", "1b", 0, 0, 0.5], ["Co", "2h", 0.5, 0.5, 0.2599], ["O", "1c", 0.5, 0.5, 0], ["O", "4i", 0, 0.5, 0.3097]], "relaxed_in": "r²SCAN+U (U = 2.3 eV on Co)", "starting_structure": "a calculated one from the Materials Project"}, "measured": ["The measured magnetic order of its Co atoms is antiferromagnetic, down to 2 K, by SQUID magnetometry, on a single crystal (Taskin et al., arXiv:cond-mat/0501706, 2005).", "A real order can be non-collinear, or repeat over a longer distance than any of the few arrangements that are calculated."], "ground_state": {"method": "r²SCAN+U", "program": "dft", "energy_above_hull_meV_per_atom": 27, "magnetic_order": "ferrimagnetic", "kind_of_order_is_decided_in_this_method": false}, "notes_on_the_results": {"notes": ["An oxide or a halide without a gap is often a false metal, whose couplings can be far from the real crystal's.", "In this calculation it is a metal.", "All of one atom's couplings add up to: Gd −0.53, Co +65.2 meV. In such a sum each counts as positive where it favours this order. The model fades them out between 7 and 14 Å, and each sum is of the faded ones, though the chief couplings are given whole. Pairs that the crystal's symmetry relates have different couplings in this order, which no Heisenberg model on a rigid lattice would give. The couplings are therefore averaged, and then add up to: Gd −0.43, Co +65.3 meV. In the model, parallel spins lie 23 meV per spin above this order, with the structure held.", "Cooled in UppASD, the model ends in a spiral or canted state, 1.8 meV per spin below this order. That gain is 7.8% of the cooled state's energy. In that state the Gd–Co pairs at 3.30 Å that are parallel in this order have a mean cosine of −0.68, and the Co–Co pairs at 3.64 Å that are opposed in this order have a mean cosine of −0.06. That is for the averaged couplings. With those that were calculated, a small turn lowers this order's energy markedly, so a canted state or another order may lie lower.", "In a classical Monte Carlo (UppASD) the cooled state orders at 177 K, against 252 K in mean field. Since that state isn't the collinear order that was calculated, neither of its temperatures is given as a value. Couplings from small turns may not hold so far from the calculated order, so they suggest only that turning some spins would lower it. In a ferrimagnet the Curie–Weiss temperature describes only the susceptibility far above the transition, and says little about the transition itself.", "The remaining notes are on the crystal's structure and ground state.", "The magnetic order is undecided, since the lowest states are too close to rank with confidence.", "The magnetic order is in doubt, since the runs that ranked the orders may have filled the orbitals differently.", "The crystal comes out as a metal with its U, which suits insulators: a U favours moments, and an order of charges or orbitals that would open a gap can be missed."]}, "run_times": {"this_property": ["r²SCAN single point (9 atoms, 128 k-points, spin-polarised, light settings): 70 s on 4 vCPUs (AMD EPYC).", "r²SCAN single point with exchange couplings (9 atoms, 945 k-points, spin-polarised): 85 min on 16 vCPUs (AMD EPYC).", "UppASD, classical Heisenberg Monte Carlo temperature scan with the model's ground state (3 spins and 449 couplings per cell, supercells of some thousands of spins): 34 s on 16 vCPUs (Intel Xeon).", "Together these used 23 vCPU-hours."]}}